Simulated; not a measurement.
{"material": "amorphous SiO₂/largely crystalline HfO₂ with an oxide layer of 50% Sc and 50% Zr", "family": "dipole layers between amorphous silica and largely crystalline hafnia", "design": {"dopant": "Sc", "codopant": "Zr", "share": 50}, "added_cations_1e14_per_cm2": {"Sc": 3.63, "Zr": 3.63}, "method": "Learned potentials made this structure. NEP89 quenched the two films, and PET-MAD relaxed them, and then, with every mass set to 25 u, melted the middle of the stack at 5000 K, held it at 3200 K for 4.5 ps, cooled it to 1400 K in 9 ps and then to 100 K, and relaxed it. r²SCAN at 500 eV (PAW, Γ point, dipole correction) then relaxed it for up to 12 steps, towards 0.12 eV/Å. Atoms tagged 0 stayed where the potentials put them, and those tagged 2 moved as one body. The undoped stacks' and crystalline oxides' values were calculated beforehand in the DFT code, with the same PAW files. A threshold shift is the vacuum step of a blank, which is the same stack with a layer of HfO₂, less this stack's.", "check_against_measurements": "This method missed its check: for six elements, differences between mean shifts were 0.32 V off, where 0.25 was allowed and predicting no change gives 0.44. That supports a large change's direction, and not its size. The other quantities are unchecked. Measured with Sc alone, in other stacks: −0.05 V for a whole film of its oxide, with fixed charge taken out (Adachi et al., ECS Transactions 11(4), 157, 2007). No measured shift was compared for Zr.", "limits": "There is no silicon channel, gate metal or fixed charge, and the layer was put at the interface by hand. The potentials have no explicit long-range electrostatics. PET-MAD's energies favour large dipoles more than r²SCAN's do, so it probably exaggerates differences between layers. The slab's free faces can set its gap. The melt's height is fixed by an assumed volume for each oxide, which the added thickness mostly repeats.", "note": "This is one small glass. Its step scatters from glass to glass by 0.6 to 1.2 V, depending on the layer, so only the mean of many is a prediction. A state's shares are as the DFT code divides it among the atoms, and another division would give other shares.", "zero_of_the_shifts": "The blank only adds HfO₂ to HfO₂, which should shift nothing, yet its vacuum step lies 0.26 ± 0.05 V from that of the stack with no layer, for an unknown cause. So the zero of these shifts is unsure by about that much, and those from the blank were mostly more negative than the measured ones. This layer's mean shift is negative from the blank and positive from the stack with no layer, so the calculation doesn't show which way it moves a threshold.", "threshold_shift_of_all_cells_V": {"mean": -0.01, "standard_error": 0.059, "cells": 127, "mean_from_the_stack_with_no_layer": 0.251}, "r2SCAN": {"vacuum_step_hafnia_less_silica_eV": -1.346, "slab_gap_eV": 3.611, "highest_filled_state_shares": {"O": 0.94, "Si": 0.0, "Hf": 0.06, "Sc": 0.0, "Zr": 0.0}, "lowest_empty_state_shares": {"O": 0.27, "Si": 0.0, "Hf": 0.09, "Sc": 0.42, "Zr": 0.22}, "threshold_shift_V": -0.154, "largest_force_left_eV_per_angstrom": 0.057, "dopants": {"Sc": {"effective_coordination_number": 5.07, "oxygen_bond_angstrom": 2.087, "share_of_its_oxygens_on_Si": 0.3, "share_of_its_oxygens_on_Hf": 0.75}, "Zr": {"effective_coordination_number": 5.62, "oxygen_bond_angstrom": 2.108, "share_of_its_oxygens_on_Si": 0.25, "share_of_its_oxygens_on_Hf": 0.7}}, "Si_O_Si_bridges": 42, "oxygens_on_one_Si": 12, "O_O_bonds": 0}, "structure_from_the_learned_potentials": {"cell_angstrom": [10.5, 10.5, 29.0], "elements": "O Si O O O O Si O O O Si O O O Si O O Si O Si O Si O O O Si O Si Si O Si Si O O O O Si O O O O O Si O O O O O Si Si Si Si O O O O O O O O Si O O Si Si Si O O Si O Si O O Hf O Hf Hf Hf Hf O Hf O Hf Hf O O Hf O Hf O Hf O Hf O O Hf O O O Hf O Hf O O O O O O O O O O Hf O O O O O O O O O O O Hf Hf Hf O Hf O O Hf O O O O Hf O Hf O Hf O O O O O O O O O O O Sc O Zr Zr Sc O Sc Zr O O O Sc Zr O", "tags": "0101000010011010010001010111010000100011110111101101010110111110100100111122112212211212121122221111122122211221212221111222122111121211122221211111111111111111111111", "positions_angstrom": [[2.121, 7.28, 5.23], [6.35, 8.531, 9.957], [10.264, 1.556, 7.966], [7.925, 1.66, 10.238], [2.691, 8.242, 7.72], [8.355, 8.876, 6.785], [4.831, 10.38, 6.114], [0.05, 10.174, 6.005], [7.338, 0.772, 12.672], [6.27, 8.581, 8.353], [0.687, 0.964, 6.742], [2.51, 9.098, 11.467], [1.325, 2.519, 9.996], [10.127, 7.461, 5.602], [1.82, 7.571, 11.408], [0.096, 8.623, 8.017], [5.405, 4.219, 6.38], [6.084, 5.512, 10.014], [1.073, 3.748, 7.57], [0.381, 2.865, 8.725], [3.674, 9.359, 5.536], [10.131, 2.195, 15.83], [3.021, 3.514, 5.707], [6.714, 6.98, 10.346], [0.8, 4.905, 5.247], [8.321, 3.233, 10.384], [8.61, 3.402, 11.982], [5.168, 5.54, 14.559], [0.868, 6.426, 5.814], [7.167, 4.314, 10.035], [1.425, 3.586, 5.995], [3.498, 0.993, 8.337], [4.831, 1.484, 5.64], [4.603, 10.494, 7.707], [7.418, 9.578, 10.544], [6.742, 6.724, 6.623], [9.913, 8.779, 6.555], [4.023, 2.496, 7.939], [3.416, 0.607, 9.901], [2.986, 3.541, 11.651], [9.719, 9.756, 14.43], [0.622, 3.62, 12.445], [6.857, 8.356, 6.867], [1.574, 1.179, 12.326], [2.7, 6.319, 11.963], [9.579, 3.593, 9.416], [4.91, 5.218, 11.054], [1.055, 6.288, 7.433], [3.646, 4.973, 11.982], [9.687, 3.528, 13.155], [1.317, 7.613, 8.323], [8.157, 5.588, 14.877], [0.813, 2.128, 5.592], [0.582, 7.92, 12.369], [2.126, 0.716, 7.484], [4.322, 0.317, 12.357], [9.603, 0.012, 11.655], [6.137, 9.443, 5.871], [8.587, 1.887, 16.397], [1.444, 7.255, 9.875], [3.826, 10.026, 11.057], [7.883, 4.826, 16.299], [4.251, 4.808, 13.466], [5.452, 5.758, 6.994], [8.058, 0.383, 11.277], [3.242, 7.932, 6.202], [4.287, 6.706, 6.387], [4.883, 8.925, 10.528], [4.372, 2.923, 6.396], [5.309, 5.519, 8.6], [1.632, 2.627, 11.608], [8.53, 7.128, 15.134], [4.385, 10.302, 15.949], [4.5, 6.096, 18.154], [2.601, 3.451, 21.748], [4.352, 4.865, 22.234], [2.751, 3.691, 15.962], [7.879, 0.389, 18.052], [4.351, 10.112, 22.248], [6.106, 5.977, 21.954], [6.057, 8.515, 19.678], [9.6, 3.447, 21.752], [0.851, 4.862, 22.234], [0.683, 6.098, 18.125], [3.246, 1.969, 14.919], [2.601, 0.725, 21.952], [9.614, 8.482, 19.667], [4.35, 8.738, 23.72], [9.567, 8.517, 16.099], [7.847, 3.49, 23.707], [4.333, 0.631, 18.491], [4.806, 7.126, 14.767], [9.602, 2.196, 23.336], [2.601, 8.699, 21.764], [4.348, 3.493, 23.705], [0.852, 10.111, 22.248], [2.533, 0.019, 17.894], [4.375, 4.642, 20.007], [2.033, 9.312, 14.558], [9.836, 3.352, 19.7], [7.807, 9.9, 19.902], [7.853, 4.863, 22.238], [0.851, 6.297, 23.765], [7.767, 9.642, 16.324], [4.352, 1.054, 23.764], [6.098, 3.453, 21.75], [6.099, 8.7, 21.764], [0.968, 4.666, 20.057], [7.839, 4.3, 20.015], [0.852, 1.053, 23.766], [0.854, 3.491, 23.705], [0.493, 0.899, 16.32], [2.602, 7.444, 23.343], [0.695, 3.4, 16.097], [7.857, 6.297, 23.768], [9.601, 0.72, 21.957], [6.104, 0.725, 21.954], [2.348, 5.528, 15.193], [0.888, 7.517, 16.5], [4.866, 4.578, 15.889], [9.674, 4.73, 18.237], [9.603, 5.975, 21.95], [9.6, 8.696, 21.763], [4.351, 6.298, 23.763], [5.917, 3.312, 19.706], [7.85, 10.11, 22.25], [6.102, 2.201, 23.335], [9.137, 1.661, 18.964], [2.666, 3.496, 19.499], [6.321, 1.914, 18.148], [9.663, 9.689, 17.925], [2.602, 2.201, 23.334], [4.586, 9.98, 20.086], [2.6, 5.977, 21.949], [0.512, 9.931, 20.143], [4.273, 2.097, 19.896], [4.946, 0.788, 14.163], [7.852, 1.052, 23.769], [9.603, 7.443, 23.343], [0.852, 8.738, 23.72], [6.103, 7.446, 23.345], [2.58, 5.135, 17.955], [7.847, 8.737, 23.721], [9.273, 7.192, 17.784], [3.761, 7.649, 16.993], [1.09, 2.247, 19.442], [9.315, 4.824, 14.047], [6.335, 1.973, 14.943], [4.612, 7.196, 19.686], [6.215, 9.711, 14.387], [6.725, 5.437, 14.109], [5.923, 9.797, 17.99], [2.379, 0.32, 15.866], [3.316, 2.676, 17.636], [7.847, 5.829, 18.373], [5.755, 8.725, 16.098], [6.604, 3.247, 16.446], [0.68, 7.278, 19.587], [0.665, 0.518, 18.564], [2.62, 7.436, 15.372], [6.072, 4.614, 18.153], [7.776, 7.242, 19.86], [6.306, 7.166, 17.568], [7.96, 0.47, 14.506], [0.58, 9.912, 12.83], [9.695, 2.217, 14.2]]}, "structure_after_r2SCAN": {"cell_angstrom": [10.5, 10.5, 29.0], "elements": "O Si O O O O Si O O O Si O O O Si O O Si O Si O Si O O O Si O Si Si O Si Si O O O O Si O O O O O Si O O O O O Si Si Si Si O O O O O O O O Si O O Si Si Si O O Si O Si O O Hf O Hf Hf Hf Hf O Hf O Hf Hf O O Hf O Hf O Hf O Hf O O Hf O O O Hf O Hf O O O O O O O O O O Hf O O O O O O O O O O O Hf Hf Hf O Hf O O Hf O O O O Hf O Hf O Hf O O O O O O O O O O O Sc O Zr Zr Sc O Sc Zr O O O Sc Zr O", "tags": "0101000010011010010001010111010000100011110111101101010110111110100100111122112212211212121122221111122122211221212221111222122111121211122221211111111111111111111111", "positions_angstrom": [[2.121, 7.28, 5.23], [6.457, 8.535, 9.944], [10.264, 1.556, 7.966], [8.06, 1.648, 10.087], [2.691, 8.242, 7.72], [8.355, 8.876, 6.785], [4.831, 10.38, 6.114], [0.05, 10.174, 6.005], [7.628, 0.711, 12.478], [6.27, 8.581, 8.353], [0.687, 0.964, 6.742], [2.647, 9.163, 11.419], [1.35, 2.525, 9.972], [10.127, 7.461, 5.602], [1.948, 7.645, 11.392], [0.096, 8.623, 8.017], [5.405, 4.219, 6.38], [6.144, 5.497, 9.973], [1.073, 3.748, 7.57], [0.381, 2.865, 8.725], [3.674, 9.359, 5.536], [10.094, 2.496, 15.711], [3.021, 3.514, 5.707], [6.755, 6.968, 10.324], [0.8, 4.905, 5.247], [8.345, 3.238, 10.279], [8.551, 3.456, 11.876], [5.135, 5.82, 14.434], [0.868, 6.426, 5.814], [7.203, 4.291, 9.851], [1.425, 3.586, 5.995], [3.498, 0.993, 8.337], [4.831, 1.484, 5.64], [4.603, 10.494, 7.707], [7.646, 9.513, 10.389], [6.742, 6.724, 6.623], [9.913, 8.779, 6.555], [4.023, 2.496, 7.939], [3.46, 0.644, 9.898], [3.007, 3.614, 11.61], [9.772, 9.997, 14.274], [0.589, 3.787, 12.289], [6.857, 8.356, 6.867], [1.589, 1.343, 12.364], [2.89, 6.393, 11.792], [9.628, 3.659, 9.388], [5.082, 5.112, 11.098], [1.055, 6.288, 7.433], [3.735, 5.008, 11.928], [9.652, 3.729, 13.001], [1.317, 7.613, 8.323], [8.159, 5.859, 14.681], [0.813, 2.128, 5.592], [0.852, 7.966, 12.529], [2.126, 0.716, 7.484], [4.366, 0.511, 12.321], [9.859, -0.017, 11.354], [6.137, 9.443, 5.871], [8.55, 2.218, 16.291], [1.413, 7.344, 9.9], [3.951, 10.12, 11.062], [7.934, 5.084, 16.105], [4.23, 4.892, 13.463], [5.452, 5.758, 6.994], [8.297, 0.338, 11.067], [3.242, 7.932, 6.202], [4.287, 6.706, 6.387], [5.075, 9.054, 10.613], [4.372, 2.923, 6.396], [5.309, 5.519, 8.6], [1.634, 2.742, 11.567], [8.594, 7.382, 14.931], [4.394, 10.765, 15.987], [4.549, 6.356, 17.865], [2.618, 3.796, 21.588], [4.368, 5.21, 22.074], [2.709, 4.034, 15.809], [7.894, 0.683, 17.908], [4.368, 10.458, 22.087], [6.122, 6.322, 21.794], [6.061, 8.845, 19.565], [9.616, 3.792, 21.592], [0.868, 5.208, 22.074], [0.697, 6.426, 17.966], [3.178, 2.301, 14.796], [2.617, 1.07, 21.791], [9.623, 8.795, 19.521], [4.366, 9.084, 23.559], [9.56, 8.787, 15.953], [7.864, 3.835, 23.547], [4.337, 0.93, 18.308], [4.716, 7.39, 14.499], [9.618, 2.542, 23.176], [2.617, 9.044, 21.604], [4.364, 3.838, 23.545], [0.869, 10.456, 22.087], [2.499, 0.356, 17.805], [4.4, 4.956, 19.821], [2.144, 9.678, 14.457], [9.851, 3.684, 19.544], [7.82, 10.244, 19.774], [7.87, 5.208, 22.077], [0.867, 6.642, 23.605], [7.787, 9.936, 16.151], [4.368, 1.399, 23.604], [6.115, 3.798, 21.59], [6.115, 9.046, 21.604], [0.986, 5.01, 19.884], [7.858, 4.644, 19.858], [0.868, 1.398, 23.606], [0.87, 3.837, 23.545], [0.435, 1.196, 16.208], [2.618, 7.789, 23.183], [0.662, 3.697, 15.959], [7.873, 6.642, 23.608], [9.618, 1.065, 21.796], [6.12, 1.07, 21.794], [2.266, 5.838, 15.018], [0.925, 7.873, 16.351], [4.84, 4.979, 15.839], [9.694, 5.04, 18.067], [9.619, 6.32, 21.79], [9.616, 9.042, 21.602], [4.368, 6.643, 23.603], [5.925, 3.616, 19.549], [7.866, 10.456, 22.089], [6.118, 2.546, 23.174], [9.141, 1.987, 18.817], [2.682, 3.82, 19.332], [6.325, 2.194, 17.982], [9.657, 9.984, 17.794], [2.619, 2.547, 23.173], [4.598, 10.303, 19.929], [2.616, 6.322, 21.789], [0.512, 10.249, 20.0], [4.28, 2.415, 19.713], [4.846, 1.132, 14.129], [7.868, 1.397, 23.609], [9.619, 7.788, 23.183], [0.868, 9.084, 23.559], [6.12, 7.791, 23.185], [2.59, 5.449, 17.751], [7.863, 9.082, 23.561], [9.302, 7.481, 17.606], [3.81, 7.976, 16.752], [1.096, 2.585, 19.309], [9.269, 5.082, 13.793], [6.341, 2.283, 14.714], [4.705, 7.476, 19.396], [6.101, 10.033, 14.308], [6.69, 5.72, 13.978], [5.96, 10.05, 17.855], [2.347, 0.663, 15.802], [3.293, 2.99, 17.472], [7.868, 6.119, 18.174], [5.7, 9.016, 15.988], [6.669, 3.507, 16.283], [0.683, 7.602, 19.426], [0.635, 0.858, 18.446], [2.601, 7.739, 15.148], [6.126, 4.87, 17.977], [7.772, 7.574, 19.634], [6.352, 7.365, 17.193], [7.938, 0.687, 14.349], [0.683, 10.038, 12.757], [9.656, 2.476, 14.096]]}, "run_times": ["melt and quench of 2 cells with the learned potential PET-MAD, 64 runs (166 atoms): 2,042 to 5,586 s each on 4 vCPUs (AMD EPYC, Intel Xeon).", "r²SCAN relaxation, 128 runs (166 atoms): 121 to 901 s each on 16 vCPUs (AMD EPYC, Intel Xeon).", "HSE06 single point, 4 runs (166 atoms): 577 to 1,641 s each on 16 vCPUs (AMD EPYC, Intel Xeon)."]}